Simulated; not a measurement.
{"material": "amorphous Ge₄₆Se₅₄", "family": "selector and phase-change alloys", "design": {"base": "Ge", "second": "Se", "second_percent": 54, "third": null, "third_percent": 0, "fourth": null, "fourth_percent": 0}, "nominal_atomic_percent": {"Ge": 46.0, "Se": 54.0}, "method": "One cell of this glass, which learned potentials quenched from the melt and DFT then relaxed. One cell's values scatter about the glass's. The melts were cooled under a load, which was chosen to bring six trial glasses near their measured densities. So fast a quench leaves more disorder than a real glass has, and the composition may really crystallise or unmix. VASP then calculated the cells in r²SCAN+rVV10 at one k-point, without spin. A cell counts as relaxed if no force is over 0.15 eV/Å. A learned potential proposes how the ions follow a strain or a field, and directions in which it slides are pinned. That can leave one cell's modulus a fifth too high. The moduli are Voigt's averages, an upper bound. Neighbours are counted within 0.4 Å of the sum of their covalent radii but not across four-membered rings, and their means are over the atoms. The mean bond length averages each kind of bond's median. The formation energy is from the elements' crystals and molecules, whose runs had their own cutoff and k-meshes, with no correction. The electrons' responses are plain r²SCAN's. The spectrum is of independent electrons on a finer mesh, with the empty bands raised by HSE06's shift. Tauc's line is fitted where α is 100,000 to 400,000 per cm. The index is at 1550 nm, from that spectrum alone. The index leaves out the defects' absorption, below the Tauc gap or under 0.25 eV in r²SCAN. A nearly gapless cell's index can be a fifth from the others'.", "check_against_measurements": {"summary": "Against measurements on chalcogenide films and glasses, this method's mean error, and its root-mean-square error in a change, were: density 3% low and 4% (32 cases, and 1 with no value); Young's modulus 14% low and 20% (32 cases); index 7% high and 11% (18 cases); dielectric constant κ 4% high and 24% (8 cases, and 2 with no value); Tauc gap 22% low and 29% (27 cases). Over amorphous materials of all sorts, they were 1% high and 2% for 50 bond lengths, and 1% high and 13% for 53 coordination numbers. Between like materials the Tauc gap did no better than predicting no change. There were too few cases to judge dielectric constant κ. No formation energy or thermal conductivity was compared.", "properties": {"density": {"bar": "met", "least_change_taken_as_resolved": "10%"}, "Young's modulus": {"bar": "missed, with an error in a change of 20%, against a bar of 13% and 44% for predicting no change", "least_change_taken_as_resolved": "22%"}, "refractive index": {"bar": "missed, with an error in a change of 11%, against a bar of 3.5% and 22% for predicting no change", "least_change_taken_as_resolved": "13%"}, "mean bond length": {"bar": "missed, with an error in a change of 2.7% among films, against a bar of 2% and 22% for predicting no change", "least_change_taken_as_resolved": "4%"}, "mean coordination number": {"bar": "missed, with an error in a change of 13% (15% among films), against a bar of 10% and 69% for predicting no change", "least_change_taken_as_resolved": "17%"}}, "failed": {"Tauc gap, between like materials": "an error in a change of 29%, against a bar of 9% and 24% for predicting no change"}}, "atoms_in_the_cell": {"Ge": 46, "Se": 54}, "density_g_per_cm3": 4.68, "youngs_modulus_gpa": 26.881, "mean_coordination": 2.88, "mean_bond_length_angstrom": 2.479, "formation_energy_ev_per_atom": -0.144, "static_dielectric_constant": 16.865, "refractive_index": 3.243, "tauc_gap_ev": 1.047, "bulk_modulus_gpa": 18.783, "shear_modulus_gpa": 10.654, "electronic_dielectric_constant": 9.615, "hse06_gap_between_levels_at_gamma_ev": 0.985, "failures": [], "structure_from_the_learned_potential": {"cubic_cell_side_angstrom": 13.901, "positions_angstrom": {"Ge": [[4.587, 4.304, 11.794], [2.353, 7.192, 5.967], [9.201, 6.013, 6.527], [5.924, 7.674, 10.804], [1.246, 12.204, 8.981], [5.312, 10.895, 0.623], [7.826, 1.171, 12.596], [12.983, 1.449, 3.545], [6.152, 1.287, 2.083], [8.044, 0.857, 8.691], [2.407, 7.242, 2.257], [12.093, 10.235, 12.123], [0.668, 4.298, 4.77], [10.492, 8.388, 8.941], [5.951, 6.018, 7.635], [1.807, 5.883, 10.23], [3.215, 9.785, 3.106], [6.078, 11.255, 4.531], [2.158, 5.729, 13.821], [11.999, 0.026, 1.589], [4.78, 13.141, 1.627], [13.396, 9.353, 1.867], [11.491, 1.249, 12.182], [1.4, 2.858, 12.016], [6.965, 11.984, 6.744], [8.946, 7.921, 12.307], [9.322, 4.743, 3.233], [6.74, 9.316, 1.988], [8.662, 13.045, 13.871], [9.0, 4.594, 13.663], [8.141, 0.403, 3.456], [10.346, 8.121, 1.628], [1.738, 11.86, 0.229], [8.185, 3.755, 6.476], [4.394, 10.563, 11.252], [9.42, 11.807, 6.996], [12.045, 6.484, 0.542], [1.473, 13.803, 10.939], [4.672, 13.574, 8.941], [11.795, 0.581, 8.153], [0.239, 1.455, 6.742], [12.751, 11.714, 5.645], [8.488, 7.872, 3.287], [13.748, 9.041, 7.682], [2.781, 1.514, 3.903], [3.6, 10.38, 7.183]], "Se": [[6.872, 7.1, 13.017], [6.782, 0.468, 6.677], [0.177, 12.222, 12.412], [0.065, 7.3, 2.931], [12.859, 1.835, 0.077], [0.386, 6.601, 7.088], [4.81, 2.821, 3.281], [0.361, 13.695, 4.865], [12.724, 1.644, 10.22], [3.88, 7.164, 7.87], [10.591, 6.247, 4.611], [4.189, 12.596, 3.958], [9.318, 2.812, 8.325], [9.027, 2.712, 4.499], [13.542, 8.702, 13.47], [10.646, 12.946, 12.421], [7.808, 11.428, 2.935], [3.105, 3.518, 13.84], [0.292, 5.212, 12.283], [6.516, 11.068, 12.493], [3.812, 12.997, 11.266], [9.626, 0.932, 1.539], [10.834, 4.201, 1.526], [7.35, 5.772, 2.599], [2.714, 12.806, 7.18], [5.839, 3.95, 6.468], [6.535, 1.212, 10.478], [5.959, 11.368, 8.811], [12.614, 8.526, 10.013], [11.367, 9.981, 2.798], [0.744, 11.325, 2.323], [2.263, 2.813, 6.109], [9.597, 12.953, 9.155], [10.663, 6.094, 8.368], [3.561, 6.752, 11.973], [1.905, 9.475, 5.268], [3.198, 5.86, 4.178], [1.922, 9.817, 9.089], [3.195, 10.025, 13.584], [9.722, 9.634, 13.718], [2.702, 0.04, 0.738], [2.899, 3.586, 10.039], [0.908, 2.843, 2.661], [5.409, 8.966, 4.168], [6.617, 5.508, 9.84], [6.41, 2.559, 0.007], [12.425, 2.829, 5.478], [10.393, 9.588, 6.862], [8.601, 9.062, 10.218], [7.443, 7.568, 6.611], [12.843, 12.124, 8.198], [9.581, 2.754, 11.903], [10.618, 13.014, 5.38], [10.581, 6.181, 12.272]]}}, "structure_relaxed_by_dft": {"cubic_cell_side_angstrom": 13.922, "positions_angstrom": {"Ge": [[4.545, 4.451, 12.007], [2.382, 7.15, 6.018], [9.211, 6.062, 6.593], [5.677, 7.686, 10.816], [1.275, 12.173, 9.023], [5.35, 10.965, 0.6], [7.784, 1.235, 12.59], [12.91, 1.542, 3.678], [6.102, 1.342, 2.023], [8.1, 0.856, 8.703], [2.689, 7.228, 2.223], [12.104, 10.28, 12.04], [0.726, 4.317, 4.835], [10.537, 8.429, 8.988], [5.947, 5.996, 7.71], [1.813, 5.456, 10.03], [3.257, 9.67, 3.096], [6.126, 11.299, 4.515], [1.795, 5.949, 13.74], [11.877, 0.066, 1.751], [4.773, 13.196, 1.637], [13.477, 9.408, 1.799], [11.427, 1.166, 12.27], [1.537, 2.735, 12.161], [7.015, 11.958, 6.763], [8.888, 7.97, 12.299], [9.396, 4.741, 3.265], [6.855, 9.4, 1.951], [8.497, 13.144, 0.025], [9.041, 4.669, 13.747], [8.044, 0.439, 3.444], [10.46, 8.04, 1.562], [1.732, 11.944, 0.15], [8.26, 3.796, 6.526], [4.39, 10.638, 11.233], [9.456, 11.759, 7.007], [12.244, 6.512, 0.45], [1.38, 0.057, 10.836], [4.648, 13.613, 8.88], [11.822, 0.428, 8.168], [0.272, 1.437, 6.845], [12.793, 11.674, 5.656], [8.592, 7.865, 3.247], [13.803, 9.008, 7.735], [2.808, 1.542, 3.949], [3.601, 10.318, 7.194]], "Se": [[6.785, 7.209, 13.033], [6.895, 0.439, 6.676], [0.146, 12.336, 12.365], [0.233, 7.383, 2.811], [12.832, 1.746, 0.128], [0.332, 6.586, 7.055], [4.785, 2.884, 3.268], [0.292, 13.725, 4.918], [12.692, 1.455, 10.286], [3.895, 7.166, 7.964], [10.589, 6.334, 4.649], [4.342, 12.805, 4.034], [9.369, 2.828, 8.396], [9.104, 2.73, 4.554], [13.572, 8.775, 13.408], [10.502, 12.921, 12.537], [7.906, 11.515, 2.943], [2.99, 3.816, 0.079], [0.109, 4.744, 11.763], [6.517, 11.238, 12.466], [3.751, 13.084, 11.207], [9.545, 1.02, 1.564], [10.937, 4.263, 1.549], [7.394, 5.739, 2.615], [2.707, 12.764, 7.158], [5.904, 3.931, 6.515], [6.542, 1.157, 10.457], [6.001, 11.43, 8.839], [12.661, 8.493, 10.066], [11.424, 9.924, 2.769], [0.708, 11.44, 2.223], [2.31, 2.802, 6.174], [9.678, 12.978, 9.177], [10.691, 6.134, 8.426], [3.381, 6.818, 11.781], [1.981, 9.428, 5.289], [3.199, 5.818, 4.22], [1.967, 9.735, 9.125], [3.21, 10.086, 13.601], [9.702, 9.623, 13.772], [2.73, 0.086, 0.702], [3.169, 3.254, 10.214], [0.858, 2.822, 2.721], [5.476, 8.984, 4.113], [6.585, 5.535, 9.929], [6.31, 2.622, 13.875], [12.466, 2.897, 5.68], [10.485, 9.583, 6.879], [8.674, 9.182, 10.223], [7.417, 7.571, 6.645], [12.873, 11.997, 8.209], [9.611, 2.768, 11.952], [10.615, 12.92, 5.34], [10.564, 6.248, 12.291]]}}, "run_times": ["melt and quench on a learned NEP in LAMMPS, and an anneal on PET-MAD-S 1.6, 6 runs (100 atoms): 756 to 1,267 s each on 4 vCPUs (AMD EPYC, Intel Xeon).", "r²SCAN+rVV10 relaxation in VASP, 6 runs (100 atoms): 321 to 1,048 s each on 16 vCPUs (AMD EPYC, Intel Xeon).", "r²SCAN response to a field in VASP, 4 runs (100 atoms): 1,077 to 2,839 s each on 16 vCPUs (AMD EPYC, Intel Xeon).", "r²SCAN+rVV10 force constants in VASP, 4 runs (100 atoms): 495 to 800 s each on 16 vCPUs (AMD EPYC).", "r²SCAN+rVV10 elastic constants in VASP, 6 runs (100 atoms): 774 to 1,300 s each on 16 vCPUs (AMD EPYC, Intel Xeon).", "HSE06 levels in VASP, 4 runs (100 atoms): 120 to 231 s each on 16 vCPUs (AMD EPYC, Intel Xeon).", "r²SCAN optical spectrum in VASP, 4 runs (100 atoms): 420 to 1,286 s each on 16 vCPUs (AMD EPYC, Intel Xeon)."]}